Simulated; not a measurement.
{"formula": "La3TiAs5", "space_group": "P6_3/mcm", "property": "Bader charges", "method": {"name": "r²SCAN, with Bader's analysis of the density", "program": "our DFT code", "known_error": "In our tests on over 100 crystals, our DFT code's and VASP's mean charges of an element differed by 0.01 e in the median, and by about 0.3 e at most, in perchlorates, where our DFT code's match a calculation with all the electrons."}, "notes": ["Sites are numbered by element in the order of the structure's list, and are given only where an element's atoms differ by 0.05 e or more.", "A Bader charge is not an oxidation state: in a salt it's usually smaller, and in an alloy it also counts how the atoms share the space.", "Our own script averages the atoms' charges, and gives any maximum of the density on a bond between two like atoms of a non-metal or metalloid to those atoms.", "Electrons between the atoms, as in an electride, count as an atom's unless the density has a maximum there."], "values": {"mean_charges_e": {"La": 1.6, "Ti": 1.44, "As": -1.25}, "charges_of_unlike_sites_e": {"As1": -1.11, "As2": -1.35}, "mean_basin_volumes_Å3": {"La": 21.3, "Ti": 10.4, "As": 27.2}}, "structure": {"cell": {"a": 9.021, "c": 5.969}, "sites": [["La", "6g", 0.3802, 0, 0.25], ["Ti", "2b", 0, 0, 0], ["As", "4d", "1/3", "2/3", 0], ["As", "6g", 0.7593, 0, 0.25]], "relaxed_in": "r²SCAN", "starting_structure": "a calculated one from the Open Quantum Materials Database"}, "ground_state": {"method": "r²SCAN", "program": "our DFT code", "energy_above_hull_meV_per_atom": 23, "magnetic_order": "none"}, "run_times": {"this_property": ["Our DFT code, r²SCAN single point with Bader charges (18 atoms, 324 k-points): 24 s on 16 vCPUs (AMD EPYC)."]}}